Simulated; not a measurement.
{"formula": "Ba2TiSnO6", "space_group": "Fm-3m", "property": "point defect", "of": {"defect": "Sn vacancy"}, "method": {"name": "r²SCAN supercell at one k-point, searched from several starting structures in PBEsol, corrected for its size, and set against HSE06's band edges", "program": "VASP 6.6.1, with our DFT code for the band edges and the permittivity, and pydefect 0.10.1 for the correction"}, "notes": ["At a charge of −2 or above, the vacancy's holes can bond the anions around it in many ways. So further starting structures brought those anions together, or moved one towards the empty site. The most promising new structures, if any, were also relaxed in r²SCAN, and count where it finds them clearly lower. A still lower one isn't ruled out.", "The remaining notes are on the crystal's structure and ground state.", "In a wide-gap oxide of Ti, V, Nb, Ta, Mo or W, the gap in r²SCAN is typically 0 to 15% below the measured edge of absorption, by our tests."], "caution": "Some of these results are doubtful; see the notes after them.", "values": {"host_band_gap_eV": 4.48, "stable_charges": null, "transition_levels": [{"charges": "+2/+1", "above_valence_band_eV": null, "below_conduction_band_eV": null}, {"charges": "+1/0", "above_valence_band_eV": null, "below_conduction_band_eV": null}, {"charges": "0/-4", "above_valence_band_eV": null, "below_conduction_band_eV": null}], "formation_energy_with_fermi_level_at_valence_band_top_eV": {"+2": null, "+1": 3.5, "0": null, "-1": 6.23, "-4": 9.89}, "formation_energy_with_fermi_level_in_mid_gap_eV": 0.92, "growth_for_these_energies": {"favours_the_defect": "most", "chemical_potentials_from_elements_at_0_K_eV": {"Sn": -4.18}, "in_equilibrium_with": ["O₂ gas at 1000 K and 1 bar", "solid Ba₂TiO₄ from the Materials Project"]}, "opposite_growth": {"chemical_potentials_from_elements_at_0_K_eV": {"Sn": 0.0}, "in_equilibrium_with": ["elemental Sn"], "adds_to_formation_energy_eV": 4.18}, "unpaired_electrons": {"+2": 0, "+1": 1, "0": 0, "-4": 0}}, "structure": {"cell": {"a": 8.124}, "sites": [["Ba", "8c", 0.25, 0.25, 0.25], ["Ti", "4a", 0, 0, 0], ["Sn", "4b", 0.5, 0.5, 0.5], ["O", "24e", 0.2441, 0, 0]], "relaxed_in": "r²SCAN", "starting_structure": "a calculated one from the Alexandria database"}, "ground_state": {"method": "r²SCAN", "program": "our DFT code", "energy_above_hull_meV_per_atom": 0, "magnetic_order": "none"}, "notes_on_the_results": {"notes": ["Charges from +2 to −4 were calculated, in a supercell of 60 atoms whose images lie 9.9 Å apart. There, at one mean-value k-point, away from Γ, VASP relaxed 37 defect structures with PBEsol, and then, with r²SCAN, the best at each charge that the defect held. A relaxation stops, often at its first step in the second functional, once it is predicted to gain under 4 meV more in the first or 8 meV in the second, and that gain is counted. One that runs out of steps may have up to 50 meV left. The size correction (after Kumagai and Oba) uses a static permittivity of 30.", "Aligned by the mean electrostatic potential, HSE06's valence-band top lies 0.78 eV below r²SCAN's, and its conduction-band bottom 0.34 eV above r²SCAN's, whose gap is 3.37 eV with the supercell's settings. These values leave out spin–orbit coupling, which hardly changes the ground state's gap. Unless it is said below, a deep level stays put while those edges move, so its depth changes by that edge's shift.", "At a charge of −4, its 6 nearest O (at first 2.08 Å away) move about 0.2 Å outwards. At a charge of +1, with one unpaired electron and 89% of the atoms' spin on three O, one O atom nearby moves 1.7 Å, into the empty site, and then has 2 O at 1.36 Å. At a charge of +2, one O atom nearby moves 2.4 Å, into the empty site, and then has 3 O at 1.44 to 1.48 Å.", "The following capture's numbers are only for information, and aren't settled, since the energy of one of its two charges isn't. At a charge of +1 the defect can capture an electron from the conduction-band bottom, which frees 3.09 eV. Its luminescence isn't settled, since the defect has no clear centre, which the size correction needs for a change of charge with the atoms held, so these numbers are only for information. The atoms then move, by 2.4 amu^½ Å in mass-weighted distance, and give 1.32 eV to phonons, so the emission peaks at 1.78 eV. Of that relaxation, 0.56 eV is the correction for the cell's size, mostly for the ions' polarisation beyond it. The motion and its forces are only those within the cell. By the forces that set off that motion, the phonons' mean energy is 92 meV, and so the Huang–Rhys factor is 14. That makes the band 0.82 eV wide at half its height in the cold, and 0.84 eV at 300 K. The two states' parabolas cross 0.60 eV up, which is the classical barrier to capture without light. Any error in HSE06's gap passes into these energies. This capture is at the level (+1/0), 1.39 eV above the valence-band top and 3.09 eV below the conduction-band bottom. That isn't among the levels above, since the state at a charge of 0 misses being stable by 0.11 eV where it comes nearest. In that state, one O atom nearby moves 1.7 Å towards the site, and then has 2 O at 1.48 Å.", "Where this defect's charge is +2 or +1, an atom has left its site, or a carrier lies some way off, so the defect has no clear centre. The size correction's point charge is then put at whichever of several places, among the defect's parts, makes the correction largest. One point charge describes so extended a defect only roughly, so those energies and their levels are less sure.", "The closed shell at a charge of 0 came out unstable beside a stable open one, from whose structure it wasn't started. So a lower form or spin of it may have been missed, and its energy and levels aren't settled. With the Fermi level at the valence-band top, Ti on Sn's site and a distant vacancy of Ti together cost 1.0 eV less, so there this vacancy may turn into such a pair.", "These numbers aren't settled, and are only for information. The charges that came out stable are +2, +1 and −4. With the Fermi level at the valence-band top, the formation energy came out at 4.89 eV at a charge of 0. Counted from the valence-band top, the runs put the level (+1/−4) at 1.28 eV.", "With the Fermi level at the valence-band top, the formation energy is 8.44 eV at a charge of −2 and 8.97 eV at −3. By these runs those charges are never stable.", "O₂ is taken as no richer than at 1000 K and 1 bar, and all else is at 0 K. With the Fermi level less than 2.01 eV below the conduction-band bottom its energy is below zero, so it would form until it had pushed the Fermi level back.", "The size correction reaches 1.9 eV, so the energy at a charge of −4 is less sure. The level (+2/+1) lies inside r²SCAN's own valence band, and would leave the gap if it moved with that edge to HSE06's. By this method, the last hole at a charge of +2 is bound hardly more deeply, if at all, than one that traps itself in the perfect crystal, which gains 0.24 eV with its self-interaction avoided. So it may belong or pass to the host, and that charge may not be stable. At a charge of +2 it has in effect become O on Sn's site beside a vacancy of O. No barrier to that change was calculated, so a plain vacancy may persist, with other levels. Only the nearest neighbours are listed, so longer bonds may be left out. In such a compound of Ti, HSE06's gap may be too wide as well as too narrow, and the levels' depths err with it. The edges' error also passes into the formation energies of charged states, and of those with a shallow or localised carrier.", "At one or more charges, the potentials at the distant atoms, on which the correction for the supercell's size is aligned, disagree among themselves. So that correction is unusually uncertain there, and the values that it's likeliest to spoil aren't given."], "on_the_method": {"known_error": "This sort of defect wasn't checked systematically, but donors' levels deeper than 0.1 eV were 0.4 eV from measured ones on average, and anion vacancies' 0.6 eV; formation energies were 0.5 eV off for Schottky and Frenkel pairs, nearly all in halides, and a like calculation of neutral oxygen vacancies was 0.8 eV off."}}, "run_times": {"this_property": ["Our DFT code, HSE06 single point (10 atoms, 4×4×4 k-mesh): 8 s on 16 vCPUs (AMD EPYC).", "Our DFT code, r²SCAN single point with band energies (10 atoms, 5×5×5 k-mesh, bands at 4 k-points): 8 s on 4 vCPUs (Intel Xeon).", "Our DFT code, r²SCAN DFPT Γ-point phonons, permittivity and Born charges with their ground state (10 atoms, 4×4×4 k-mesh, further k-points of its own for the field's response): 24 s on 4 vCPUs (AMD EPYC).", "pydefect, finite-size charge corrections, 38 runs: 1 to 3 s each on 4 vCPUs, summing to 82 s.", "Its runs, timed or not, include those on the perfect crystal, and any on an element, but not those behind its hull of competing phases."]}}